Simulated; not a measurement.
{"formula": "C12H9BrN2", "space_group": "P-1", "property": "spin–orbit splittings at the band edges", "method": {"name": "r²SCAN with spin–orbit coupling", "program": "dft", "known_error": "In our tests on 11 semiconductors with no atom heavier than tellurium, r²SCAN's split-off energies were typically 5% under the measured ones (in Carrier and Wei, arXiv:cond-mat/0403409), while its gaps are usually too narrow, and its spin splittings have had only one test against measurement (Sakano et al., arXiv:1205.3005)."}, "notes": ["The bands, and so the gap, were made self-consistent with spin–orbit coupling, with no atom moved.", "The crystal has an inversion, which with time reversal keeps every level twofold, so no band's spins are split.", "Coordinates of k are in the reciprocal axes of the conventional cell.", "The remaining notes are on the crystal's structure and ground state.", "In a crystal of molecules, the gap in r²SCAN+rVV10 was typically 35 to 45% narrower than by G₀W₀ in our tests."], "values": {"r²SCAN_gap_without_the_coupling_eV": 2.26, "r²SCAN_gap_with_the_coupling_eV": 2.21, "valence_top_at": "near k = (0.44, 0.4, −0.02)", "conduction_bottom_at": "near k = (0.52, 0.23, 0.27)", "valence_spin_splitting_meV": 0, "valence_spin_splitting_coefficient_α_eV_Å": 0, "conduction_spin_splitting_meV": 0, "conduction_spin_splitting_coefficient_α_eV_Å": 0}, "structure": {"cell": {"a": 4.953, "b": 9.426, "c": 11.452, "alpha": 76.83, "beta": 78.45, "gamma": 78.11}, "sites": [["C", "2i", 0.0491, 0.2579, 0.3491], ["C", "2i", 0.0665, 0.7861, 0.064], ["C", "2i", 0.0886, 0.2885, 0.128], ["C", "2i", 0.1002, 0.8114, 0.851], ["C", "2i", 0.1253, 0.3093, 0.9232], ["C", "2i", 0.1174, 0.2899, 0.4527], ["C", "2i", 0.1318, 0.8444, 0.6383], ["C", "2i", 0.1599, 0.3283, 0.2308], ["C", "2i", 0.1822, 0.8477, 0.949], ["C", "2i", 0.2849, 0.3943, 0.4384], ["C", "2i", 0.3304, 0.4343, 0.2188], ["C", "2i", 0.3865, 0.468, 0.3218], ["H", "2i", 0.0336, 0.2337, 0.5423], ["H", "2i", 0.121, 0.8102, 0.1438], ["H", "2i", 0.2212, 0.3559, 0.8327], ["H", "2i", 0.2232, 0.8991, 0.5493], ["H", "2i", 0.3302, 0.9232, 0.9321], ["H", "2i", 0.3337, 0.9521, 0.7207], ["H", "2i", 0.3374, 0.4191, 0.518], ["H", "2i", 0.4143, 0.4889, 0.1287], ["H", "2i", 0.508, 0.5544, 0.3131], ["N", "2i", 0.2006, 0.3473, 0.0146], ["N", "2i", 0.2035, 0.8725, 0.7336], ["Br", "2i", 0.4264, 0.8787, 0.3049]], "relaxed_in": "r²SCAN+rVV10", "starting_structure": "a measured one from the Crystallography Open Database"}, "ground_state": {"method": "r²SCAN+rVV10", "program": "dft", "energy_above_hull_meV_per_atom": 202, "magnetic_order": "none"}, "notes_on_the_results": {"notes": ["Without the coupling, neither edge is a threefold level that lies clear of the other bands, so no split-off energy is given.", "The remaining notes are on the crystal's structure and ground state.", "Its volume ends 6% smaller than in the measured structure from which it began. The calculation leaves out thermal and zero-point expansion."]}, "run_times": {"this_property": ["r²SCAN single point, 2 runs (48 atoms): 6 s (20 k-points) and 17 s (96 k-points) on 16 vCPUs (Intel Xeon).", "r²SCAN single point with band energies, 3 runs (48 atoms, 20 k-points): from 15 s (bands at 30 k-points) to 35 s (bands at 108 k-points) on 16 vCPUs (Intel Xeon), summing to 70 s.", "r²SCAN+SOC single point with band energies (48 atoms, 20 k-points, with a search for the band edges over many further k-points): 40 s on 16 vCPUs (Intel Xeon).", "Together these used 35 vCPU-minutes."]}}